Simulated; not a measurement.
{"material": "amorphous Ge₂₀Ag₁₁Se₄₇S₂₂", "family": "infrared chalcogenide glasses", "design": {"base": "Se", "second": "S", "second_percent": 22, "third": "Ge", "third_percent": 20, "fourth": "Ag", "fourth_percent": 11}, "nominal_atomic_percent": {"Ag": 11.0, "Ge": 20.0, "S": 22.0, "Se": 47.0}, "method": "One cell of this glass, which learned potentials quenched from the melt and DFT then relaxed. One cell's values scatter about the glass's. The melts were cooled under a load, which was chosen to bring six trial glasses near their measured densities. So fast a quench leaves more disorder than a real glass has, and the composition may really crystallise or unmix. VASP then calculated the cells in r²SCAN+rVV10 at one k-point, without spin. A cell counts as relaxed if no force is over 0.15 eV/Å. A learned potential proposes how the ions follow a strain or a field, and directions in which it slides are pinned. That can leave one cell's modulus a fifth too high. The moduli are Voigt's averages, an upper bound. Neighbours are counted within 0.4 Å of the sum of their covalent radii but not across four-membered rings, and their means are over the atoms. The mean bond length averages each kind of bond's median. The formation energy is from the elements' crystals and molecules, whose runs had their own cutoff and k-meshes, with no correction. The electrons' responses are plain r²SCAN's. The spectrum is of independent electrons on a finer mesh, with the empty bands raised by HSE06's shift. Tauc's line is fitted where α is 100,000 to 400,000 per cm. The index is at 1550 nm, from that spectrum alone. The index leaves out the defects' absorption, below the Tauc gap or under 0.25 eV in r²SCAN. A nearly gapless cell's index can be a fifth from the others'.", "check_against_measurements": {"summary": "Against measurements on chalcogenide films and glasses, this method's mean error, and its root-mean-square error in a change, were: density 3% low and 4% (32 cases, and 1 with no value); Young's modulus 14% low and 20% (32 cases); index 7% high and 11% (18 cases); dielectric constant κ 4% high and 24% (8 cases, and 2 with no value); Tauc gap 22% low and 29% (27 cases). Over amorphous materials of all sorts, they were 1% high and 2% for 50 bond lengths, and 1% high and 13% for 53 coordination numbers. Between like materials the Tauc gap did no better than predicting no change. There were too few cases to judge dielectric constant κ. No formation energy or thermal conductivity was compared.", "properties": {"density": {"bar": "met", "least_change_taken_as_resolved": "10%"}, "Young's modulus": {"bar": "missed, with an error in a change of 20%, against a bar of 13% and 44% for predicting no change", "least_change_taken_as_resolved": "22%"}, "refractive index": {"bar": "missed, with an error in a change of 11%, against a bar of 3.5% and 22% for predicting no change", "least_change_taken_as_resolved": "13%"}, "mean bond length": {"bar": "missed, with an error in a change of 2.7% among films, against a bar of 2% and 22% for predicting no change", "least_change_taken_as_resolved": "4%"}, "mean coordination number": {"bar": "missed, with an error in a change of 13% (15% among films), against a bar of 10% and 69% for predicting no change", "least_change_taken_as_resolved": "17%"}}, "failed": {"Tauc gap, between like materials": "an error in a change of 29%, against a bar of 9% and 24% for predicting no change"}}, "atoms_in_the_cell": {"Ag": 12, "Ge": 20, "S": 22, "Se": 47}, "density_g_per_cm3": 4.336, "youngs_modulus_gpa": 14.415, "mean_coordination": 3.01, "mean_bond_length_angstrom": 2.44, "formation_energy_ev_per_atom": -0.121, "refractive_index": 2.606, "tauc_gap_ev": 1.488, "bulk_modulus_gpa": 16.023, "shear_modulus_gpa": 5.339, "hse06_gap_between_levels_at_gamma_ev": 0.522, "failures": ["It gave no response to a field. Its ε∞ was very uneven or far too large, as a level in the gap can make it, and is left out."], "structure_from_the_learned_potential": {"cubic_cell_side_angstrom": 13.819, "positions_angstrom": {"Ag": [[3.834, 10.709, 2.965], [11.916, 0.381, 8.523], [9.629, 3.702, 9.938], [10.404, 8.972, 5.065], [2.621, 6.811, 9.938], [7.665, 1.672, 8.87], [0.364, 10.846, 7.73], [0.169, 3.849, 9.039], [4.456, 4.723, 11.081], [3.716, 13.332, 4.175], [1.149, 13.308, 5.82], [6.759, 4.574, 9.296]], "Ge": [[11.46, 6.676, 8.179], [1.75, 3.027, 5.894], [8.668, 4.795, 6.671], [7.281, 1.59, 2.075], [13.437, 7.381, 3.509], [1.321, 9.954, 10.97], [13.414, 10.819, 13.17], [11.762, 10.954, 1.763], [7.383, 1.306, 4.911], [2.204, 3.141, 2.814], [4.953, 13.377, 0.46], [3.564, 11.507, 7.138], [6.629, 12.664, 12.078], [7.676, 5.594, 12.778], [10.214, 0.159, 3.031], [9.217, 11.78, 10.248], [5.72, 7.737, 11.639], [13.626, 6.684, 5.921], [9.249, 7.095, 1.583], [10.152, 11.437, 7.439]], "S": [[8.64, 5.069, 0.901], [13.575, 12.113, 1.155], [7.785, 3.801, 11.564], [11.279, 10.199, 13.504], [7.142, 11.037, 10.664], [10.422, 10.178, 9.352], [7.072, 3.132, 3.675], [4.512, 13.306, 12.08], [12.277, 8.3, 6.851], [13.815, 11.791, 11.238], [6.849, 13.603, 3.343], [6.813, 12.131, 0.42], [4.543, 9.388, 12.475], [9.212, 13.224, 8.558], [2.001, 6.662, 6.412], [10.881, 5.484, 11.428], [9.885, 11.805, 2.556], [6.898, 9.248, 2.731], [11.983, 2.428, 9.881], [9.408, 1.424, 1.35], [0.958, 9.081, 13.004], [3.305, 12.698, 1.709]], "Se": [[1.623, 7.914, 2.336], [0.46, 4.045, 4.141], [2.005, 6.121, 0.888], [5.345, 2.366, 10.19], [0.923, 5.319, 11.171], [9.917, 12.93, 12.194], [7.817, 8.84, 0.762], [1.839, 1.762, 10.555], [9.718, 2.863, 7.528], [5.913, 1.165, 6.781], [3.633, 4.791, 1.904], [12.345, 2.076, 11.998], [5.513, 12.644, 6.174], [8.877, 7.117, 3.975], [8.174, 7.686, 11.725], [5.557, 1.891, 0.543], [5.531, 7.44, 2.898], [0.704, 8.596, 9.198], [4.64, 9.502, 7.88], [3.494, 1.971, 8.827], [1.276, 1.661, 1.174], [6.379, 4.624, 6.672], [8.171, 0.644, 11.739], [11.487, 7.381, 0.814], [5.161, 6.89, 9.525], [11.98, 4.337, 12.871], [12.494, 4.838, 6.996], [3.539, 2.152, 4.515], [3.597, 10.549, 10.642], [0.491, 1.524, 7.105], [2.088, 11.033, 5.324], [12.232, 12.315, 6.752], [9.119, 6.685, 8.151], [12.389, 7.041, 10.373], [2.489, 4.737, 7.469], [9.685, 0.874, 5.23], [5.901, 9.287, 5.92], [4.131, 8.57, 4.358], [8.657, 10.623, 5.925], [12.853, 2.076, 1.493], [2.284, 3.534, 12.016], [9.93, 5.114, 4.644], [12.53, 9.613, 3.663], [5.38, 6.013, 13.275], [12.52, 0.63, 3.36], [2.357, 12.359, 8.91], [12.282, 5.719, 2.273]]}}, "structure_relaxed_by_dft": {"cubic_cell_side_angstrom": 13.999, "positions_angstrom": {"Ag": [[4.658, 10.849, 2.216], [11.943, 0.448, 8.44], [10.135, 3.986, 9.99], [10.362, 8.974, 5.13], [2.627, 6.87, 10.188], [7.034, 2.719, 8.08], [0.073, 12.041, 8.224], [0.201, 3.95, 9.119], [4.34, 4.789, 11.253], [4.059, 13.416, 3.592], [1.287, 13.667, 6.144], [6.684, 5.145, 9.481]], "Ge": [[11.808, 6.972, 8.304], [1.663, 3.068, 5.93], [8.898, 5.067, 6.816], [7.206, 1.356, 2.232], [13.488, 7.339, 3.483], [1.409, 10.005, 11.28], [13.507, 10.793, 13.442], [11.827, 10.972, 1.848], [7.242, 0.889, 5.058], [1.985, 3.126, 2.813], [5.151, 13.538, 0.074], [3.763, 11.815, 7.478], [7.2, 12.909, 12.145], [7.783, 5.449, 12.867], [10.226, 13.96, 3.242], [9.777, 11.969, 10.376], [5.778, 7.758, 12.088], [13.818, 6.819, 5.916], [9.189, 7.0, 1.561], [10.333, 11.598, 7.481]], "S": [[8.751, 4.919, 0.827], [13.673, 12.098, 1.268], [7.98, 3.916, 11.348], [11.344, 10.245, 13.765], [7.761, 11.128, 10.934], [11.035, 10.453, 9.371], [7.0, 2.808, 3.924], [5.099, 13.563, 11.826], [12.612, 8.522, 6.89], [0.008, 11.791, 11.525], [6.679, 13.453, 3.392], [7.051, 12.362, 0.319], [4.662, 9.461, 13.018], [9.455, 13.382, 8.671], [2.067, 6.712, 6.25], [11.189, 5.585, 11.561], [9.965, 11.766, 2.765], [6.774, 9.266, 2.711], [12.255, 2.448, 9.935], [9.369, 1.21, 1.582], [0.852, 9.023, 13.232], [3.448, 12.733, 1.168]], "Se": [[1.524, 7.899, 2.355], [0.272, 4.003, 4.193], [1.911, 6.153, 0.844], [5.381, 2.665, 10.18], [0.931, 5.27, 11.245], [10.523, 13.213, 12.26], [7.732, 8.741, 0.738], [2.01, 1.584, 10.801], [9.638, 2.991, 7.671], [5.623, 0.919, 6.794], [3.448, 4.743, 1.897], [12.599, 2.119, 12.026], [5.917, 12.834, 7.838], [8.842, 7.108, 3.942], [8.242, 7.667, 12.026], [5.676, 1.862, 0.547], [5.287, 7.577, 2.99], [0.828, 8.638, 9.427], [4.548, 9.586, 7.813], [3.424, 2.087, 8.988], [1.008, 1.587, 1.236], [6.603, 5.262, 6.801], [8.747, 0.711, 11.846], [11.431, 7.393, 0.824], [5.108, 7.219, 9.906], [12.379, 4.421, 12.889], [12.702, 5.059, 7.131], [3.349, 2.08, 4.47], [3.718, 10.591, 11.278], [0.354, 1.678, 7.252], [2.799, 11.89, 5.315], [12.29, 12.592, 6.546], [9.472, 6.88, 8.381], [12.861, 7.315, 10.469], [2.482, 4.855, 7.409], [9.53, 0.499, 5.457], [5.705, 9.62, 5.81], [3.96, 9.092, 4.214], [8.736, 10.562, 6.241], [12.767, 1.952, 1.656], [2.22, 3.494, 12.188], [10.065, 5.217, 4.733], [12.5, 9.544, 3.71], [5.478, 5.837, 13.482], [12.504, 0.543, 3.577], [2.333, 12.347, 9.283], [12.327, 5.707, 2.201]]}}, "run_times": ["melt and quench on the learned potential PET-MAD-S 1.6 (with VASP's single points, to correct its pressure), 6 runs (95 to 101 atoms): 5,587 to 6,709 s each on 4 vCPUs (AMD EPYC).", "r²SCAN+rVV10 relaxation in VASP, 6 runs (95 to 101 atoms): 235 to 2,123 s each on 16 vCPUs (AMD EPYC, Intel Xeon).", "r²SCAN response to a field in VASP, 2 runs (95 to 101 atoms): 1,617 to 6,698 s each on 16 vCPUs (AMD EPYC).", "r²SCAN+rVV10 force constants in VASP, 2 runs (95 to 101 atoms): 601 to 650 s each on 16 vCPUs (AMD EPYC).", "r²SCAN+rVV10 elastic constants in VASP, 6 runs (95 to 101 atoms): 727 to 1,254 s each on 16 vCPUs (AMD EPYC, Intel Xeon).", "HSE06 levels in VASP, 4 runs (95 to 101 atoms): 205 to 1,360 s each on 16 vCPUs (AMD EPYC, Intel Xeon).", "r²SCAN optical spectrum in VASP, 4 runs (95 to 101 atoms): 519 to 1,057 s each on 16 vCPUs (AMD EPYC).", "r²SCAN response to a field in VASP, with no result, 2 runs: 177 to 188 s each on 16 vCPUs (AMD EPYC)."]}